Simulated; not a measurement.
{"formula": "SrAg2PbF8", "space_group": "Pmmm", "property": "relaxed structure and formation energy", "method": {"name": "r²SCAN", "program": "dft", "known_error": "On oxides and halides in our tests, it missed measured formation enthalpies by 0.07 eV per atom and volumes by 1% on average. Its competing phases and elements may have used any of our builds. Put on one zero, their energies agreed within 0.13 meV per atom in nine of ten, but about one magnetic run in fifty ended in another state."}, "notes": ["A learned potential took the relaxation's first steps, and DFT finished it. No distortion of lower symmetry was looked for, except any that an order of spins or orbitals brings, so the crystal may be unstable against one.", "The values with spin–orbit coupling rest on a further run, with no atom moved. All the others leave it out. In our tests on four compounds of Pb, formation energies lay 0.12 eV per atom below measured enthalpies on average without the coupling, and 0.03 below with it.", "The hull is built from a list of measured and predicted phases of these elements, in the same method. Most of those were relaxed by a learned potential and then loosely by DFT, which in a few left the potential's cell as it was.", "In our tests the cohesive energies of 22 transition metals missed by 0.4 eV per atom on average, and a compound carries its elements' errors in proportion.", "Without spin–orbit coupling, which lowers free atoms of Tl, Pb, Bi and Po, the cohesive energy is too high.", "A label such as F1 counts that element's sites, in the structure's order.", "The formation energy is relative to fcc Ag, fcc Sr (ferromagnetic in r²SCAN, unlike the real metal; the moments lower that metal by about 8 meV per Sr atom), fcc Pb and F₂ molecules.", "Our list of phases has no other structure of this formula, so none was compared.", "r²SCAN puts Cu's and Ag's filled d levels too high, so such a compound's gap is typically 1 to 2 eV too narrow, and can close."], "caution": "Some of these results are doubtful; see the notes after them.", "values": {"formation_energy_eV_per_atom": -2.316, "energy_above_hull_meV_per_atom": 65, "cohesive_energy_eV_per_atom": 3.76, "band_gap_eV": 0.0, "states_at_fermi_level_per_eV_per_atom": 0.12, "unenhanced_sommerfeld_coefficient_mJ_per_K2_per_mol_of_atoms": 0.28, "density_g_per_cm3": 6.16, "volume_Å3_per_atom": 14.88, "magnetic_order": "none", "formation_energy_with_spin_orbit_eV_per_atom": -2.289, "band_gap_with_spin_orbit_eV": 0.0, "states_at_fermi_level_with_spin_orbit_per_eV_per_atom": 0.17, "dimensions_of_bonding": 3, "is_polar": false, "nearest_neighbours_Å": {"Pb–F": 2.14, "Ag–F": 2.4, "Sr–F": 2.43}, "neighbours": {"Ag": "8 F (2 at 2.40, 4 at 2.55 and 2 at 2.63 Å) [AgF₈ cube]", "Sr": "8 F (4 at 2.43 and 4 at 2.59 Å) [SrF₈ cube]", "Pb": "8 F (4 at 2.14 and 4 at 2.31 Å) [PbF₈ cube]", "F1": "2 Ag at 2.40 Å and 2 Sr at 2.43 Å", "F2": "2 Pb at 2.31 Å (117° apart) and 2 Ag at 2.63 Å", "F3": "1 Pb at 2.14 Å, 2 Ag at 2.55 Å and 1 Sr at 2.59 Å"}, "shortest_distances_of_other_pairs_Å": {"Ag–Ag": 3.81, "Sr–Sr": 3.93, "Pb–Pb": 3.93, "Sr–Pb": 3.94, "Ag–Sr": 3.98}, "lowest_mixture_of_other_formulas": [{"formula": "AgPbF4", "space_group": "I4/mcm", "share_of_atoms": 0.5, "formation_energy_eV_per_atom": -1.962, "structure_is_from": "Alexandria"}, {"formula": "SrAgF4", "space_group": "I4/mcm", "share_of_atoms": 0.5, "formation_energy_eV_per_atom": -2.799, "structure_is_by_analogy": true}], "energy_above_that_mixture_meV_per_atom": 65}, "structure": {"cell": {"a": 3.929, "b": 5.771, "c": 7.877}, "sites": [["Ag", "2q", 0, 0, 0.242], ["Sr", "1f", 0.5, 0.5, 0], ["Pb", "1h", 0.5, 0.5, 0.5], ["F", "2m", 0, 0.2532, 0], ["F", "2n", 0, 0.2894, 0.5], ["F", "4v", 0.5, 0.2753, 0.2841]], "relaxed_in": "r²SCAN", "before_relaxation": {"source": "a calculated one from the Alexandria database", "space_group": "Pmmm", "cell": {"a": 4.037, "b": 5.797, "c": 7.986}, "sites": [["Ag", "2q", 0, 0, 0.2422], ["Sr", "1f", 0.5, 0.5, 0], ["Pb", "1h", 0.5, 0.5, 0.5], ["F", "2m", 0, 0.2505, 0], ["F", "2n", 0, 0.2835, 0.5], ["F", "4v", 0.5, 0.27, 0.2779]]}}, "notes_on_the_results": {"notes": ["The states at the Fermi level are averaged over about 0.1 eV. Its bands overlap so little that this average may be what gives it most of them, so they and the Sommerfeld coefficient are only rough.", "Through its 8 F, Ag shares edges with 4 Ag, 4 Sr and 4 Pb. Through its 8 F, Sr shares edges with 8 Ag, 2 Sr and 2 Pb. Through its 8 F, Pb shares edges with 8 Ag, 2 Sr and 2 Pb.", "No lower state came from starting with parallel or opposed spins.", "Any gap is under 0.05 eV, as the valence and conduction bands touch or nearly do. They are at most 0.02 eV apart.", "With spin–orbit coupling any gap is at most 0.03 eV."]}, "run_times": {"relaxation_and_ground_state": ["The learned potential PET-MAD, first guess at the structure, which DFT may not use (12 atoms): 25 s on 4 vCPUs (Intel Xeon).", "r²SCAN single point, 10 runs: from 14 s (12 atoms, 120 k-points, light settings) to 57 s (12 atoms, 490 k-points) on 4 vCPUs (Intel Xeon), summing to 4.3 min.", "r²SCAN single point, 3 runs (24 atoms, spin-polarised, light settings): from 4 s to 18 s (both of those: 60 k-points) on 16 vCPUs, summing to 26 s.", "r²SCAN relaxation (12 atoms, 210 k-points, 6 steps): 5 s on 16 vCPUs (AMD EPYC).", "r²SCAN single point with band energies, 2 runs (12 atoms, 240 k-points): 12 s (bands at 241 k-points) and 23 s (bands at 696 k-points) on 16 vCPUs (Intel Xeon).", "r²SCAN single point with band energies (12 atoms, 240 k-points, bands at 8 k-points): 36 s on 4 vCPUs (Intel Xeon).", "r²SCAN single point with density of states (12 atoms, 108 k-points, 864-point k-mesh for the density of states): 5 s on 16 vCPUs (AMD EPYC).", "r²SCAN+SOC single point with density of states (12 atoms, 108 k-points, 864-point k-mesh for the density of states): 60 s on 16 vCPUs (AMD EPYC).", "r²SCAN+SOC single point with band energies (12 atoms, 108 k-points, bands at 14 k-points): 20 s on 16 vCPUs (Intel Xeon).", "Together these used 62 vCPU-minutes."]}}